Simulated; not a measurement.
{"formula": "CaMoSiO5", "space_group": "C2/c", "property": "relaxed structure and formation energy", "method": {"name": "r²SCAN+U (U = 2.7 eV on Mo)", "program": "dft", "known_error": "On oxides and halides with a U in our tests, it missed measured formation enthalpies by 0.03 eV per atom and volumes by 1% on average. Its competing phases and elements may have used any of our builds. Put on one zero, their energies agreed within 0.13 meV per atom in nine of ten, but about one magnetic run in fifty ended in another state."}, "notes": ["The hull is built from a list of measured and predicted phases of these elements, in the same method. Most of those were relaxed by a learned potential and then loosely by DFT, which in a few left the potential's cell as it was.", "The energies of the metals with a U, and of O₂, F₂ and Cl₂, each have a shift that is fitted to measured formation enthalpies.", "A label such as O1 counts that element's sites, in the structure's order.", "The formation energy is relative to fcc Ca, Mo's fitted energy, diamond Si and O₂'s fitted energy.", "Our list of phases has no other structure of this formula, so none was compared.", "Its gap is called direct or indirect in the zone of the magnetic cell, which is twice as large as the crystal's primitive cell and folds its bands.", "The gap in r²SCAN+U may be too narrow, but a U on Mo or W can also open a gap in a crystal that is really a metal.", "r²SCAN+U can choose the wrong magnetic order, or give one to a crystal that really has none."], "caution": "Some of these results are doubtful; see the notes after them.", "values": {"formation_energy_eV_per_atom": -2.869, "energy_above_hull_meV_per_atom": 18, "band_gap_eV": 0.92, "gap_is_direct": false, "least_direct_gap_eV": 1.25, "density_g_per_cm3": 4.17, "volume_Å3_per_atom": 12.15, "magnetic_order": "antiferromagnetic", "kind_of_order_is_decided_in_this_method": true, "net_moment_μB_per_formula_unit": 0.0, "dimensions_of_bonding": 3, "is_polar": false, "nearest_neighbours_Å": {"Si–O": 1.64, "Mo–O": 1.92, "Ca–O": 2.29}, "neighbours": {"Ca": "9 O (7 at 2.29 to 2.71 and 2 at 3.26 Å) and 1 Si at 3.08 Å [2 more O at 3.68 Å]", "Mo": "6 O (2 at 1.92, 2 at 2.05 and 2 at 2.12 Å) [MoO₆ octahedron, uneven bonds]", "Si": "4 O at 1.64 Å [SiO₄ tetrahedron, angles 102 to 113°]", "O1": "2 Mo at 1.92 Å (139° apart) and 1 Ca at 2.29 Å", "O2": "1 Si at 1.64 Å, 1 Mo at 2.12 Å (Si–O–Mo 126°) and 2 Ca at 2.43 and 2.71 Å", "O3": "1 Si at 1.64 Å, 1 Mo at 2.05 Å (Si–O–Mo 140°) and 2 Ca at 2.42 and 3.26 Å"}, "shortest_distances_of_other_pairs_Å": {"Mo–Si": 3.35, "Ca–Mo": 3.41, "Mo–Mo": 3.6, "Si–Si": 3.97}, "lowest_mixture_of_other_formulas": [{"formula": "Ca3Mo2Si3O12", "space_group": "Ia-3d", "share_of_atoms": 0.625, "formation_energy_eV_per_atom": -3.044, "structure_is_from": "the Materials Project"}, {"formula": "CaMoO4", "space_group": "I4_1/a", "share_of_atoms": 0.188, "formation_energy_eV_per_atom": -2.662, "structure_is_from": "the Materials Project"}, {"formula": "SiO2", "space_group": "P3_221", "share_of_atoms": 0.094, "formation_energy_eV_per_atom": -3.12, "structure_is_from": "the Materials Project"}, {"formula": "MoO2", "space_group": "P4_2/mnm", "share_of_atoms": 0.094, "formation_energy_eV_per_atom": -2.052, "structure_is_from": "the Materials Project"}], "energy_above_that_mixture_meV_per_atom": 18}, "structure": {"cell": {"a": 6.664, "b": 8.866, "c": 7.207, "beta": 114.07}, "sites": [["Ca", "4e", 0, 0.3335, 0.25], ["Mo", "4a", 0, 0, 0], ["Si", "4e", 0, 0.681, 0.25], ["O", "4e", 0, 0.0755, 0.25], ["O", "8f", 0.109, 0.2167, 0.6261], ["O", "8f", 0.1786, 0.4346, 0.9099]], "relaxed_in": "r²SCAN+U (U = 2.7 eV on Mo)", "before_relaxation": {"source": "a calculated one from the Alexandria database", "space_group": "C2/c", "cell": {"a": 6.775, "b": 8.982, "c": 7.338, "beta": 114.33}, "sites": [["Ca", "4e", 0, 0.3322, 0.25], ["Mo", "4a", 0, 0, 0], ["Si", "4e", 0, 0.6802, 0.25], ["O", "4e", 0, 0.08, 0.25], ["O", "8f", 0.1062, 0.2181, 0.6255], ["O", "8f", 0.179, 0.4371, 0.9054]]}}, "notes_on_the_results": {"notes": ["DFT reaches this structure both by itself and after a learned potential has taken the relaxation's first steps. No distortion of lower symmetry was looked for, except any that an order of spins or orbitals brings, so the crystal may be unstable against one.", "Through its 9 O, Ca shares edges with 4 Ca, 4 Mo and 3 Si, and corners with 2 Mo and 2 Si. Through its 6 O, Mo shares edges with 4 Ca, and corners with 2 Ca, 2 Mo (Mo–O–Mo 139°) and 4 Si. Through its 4 O, Si shares edges with 3 Ca, and corners with 2 Ca and 4 Mo.", "Occupations of the d shells' natural orbitals, out of 1 for each spin, with U = 2.7 eV on Mo: Mo, majority 0.99, 0.94, 0.41, 0.33, 0.31 and minority 0.33, 0.29, 0.19, 0.16, 0.13.", "The electrons with a U may settle in several states, and this is the lowest that a search found in this cell."]}, "run_times": {"relaxation_and_ground_state": ["The learned potential PET-MAD, first guess at the structure, which DFT may not use (16 atoms): 12 s on 4 vCPUs (AMD EPYC).", "r²SCAN+U single point, 7 runs: from 13 s (16 atoms, 96 k-points, light settings) to 21 s (16 atoms, 48 k-points, spin-polarised) on 4 vCPUs (AMD EPYC), summing to 2.0 min.", "r²SCAN+U single point, 19 runs (spin-polarised): from 7 s (16 atoms, 96 k-points, light settings) to 37 s (32 atoms, 120 k-points) on 16 vCPUs (AMD EPYC), summing to 5.1 min.", "r²SCAN+U search for the lowest filling of the orbitals, 3 runs (spin-polarised, light settings): from 31 s (32 atoms, 8 k-points) to 96 s (16 atoms, 18 k-points) on 4 vCPUs (AMD EPYC), summing to 3.3 min.", "r²SCAN+U relaxation, 3 runs (spin-polarised): from 12 s (16 atoms, 48 k-points, 6 steps) to 22 s (16 atoms, 96 k-points, 7 steps) on 16 vCPUs (AMD EPYC), summing to 55 s.", "r²SCAN+U single point with band energies, 4 runs (32 atoms, 120 k-points, spin-polarised): from 24 s (bands at 15 k-points) to 80 s (bands at 137 k-points) on 16 vCPUs (AMD EPYC), summing to 3.0 min.", "Together these used 2.8 vCPU-hours."]}}